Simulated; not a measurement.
{"formula": "SrCuIrO5", "space_group": "C2/c", "property": "relaxed structure and formation energy", "method": {"name": "r²SCAN", "program": "our DFT code", "known_error": "On oxides and halides in our tests, it missed measured formation enthalpies by 0.07 eV per atom and volumes by 1% on average. Its competing phases and elements may have used any of our builds. Put on one zero, their energies agreed within 0.13 meV per atom in nine of ten, but about one magnetic run in fifty ended in another state."}, "notes": ["The values with spin–orbit coupling rest on a further run, with no atom moved and the spins started along c. All the others leave it out. In our tests on six compounds, our DFT code and VASP differed by 0.01 eV per atom on average in the coupling's effect on the formation energy.", "The hull is built from a list of measured and predicted phases of these elements, in the same method. Most of those were relaxed by a learned potential and then loosely by DFT, which in a few left the potential's cell as it was.", "In our tests the cohesive energies of 22 transition metals missed by 0.4 eV per atom on average, and a compound carries its elements' errors in proportion.", "A label such as O1 counts that element's sites, in the structure's order.", "The formation energy is relative to fcc Sr (ferromagnetic in r²SCAN, unlike the real metal; the moments lower that metal by about 8 meV per Sr atom), fcc Cu, fcc Ir and O₂ molecules.", "Our list of phases has no other structure of this formula, so none was compared.", "r²SCAN binds monovalent Cu in oxides too weakly against divalent Cu and the metal, by about 0.1 eV for each Cu atom in our test against measurement. So it makes Cu₂O unstable against CuO and Cu, though the real one is stable.", "Without a U, r²SCAN can turn an insulating oxide or halide with moments into a metal.", "The magnetic orders were compared without spin–orbit coupling, which is strong on Ir, and can change which is lowest.", "r²SCAN can give a metal moments that are too large, or that the real one lacks, and can choose the wrong order."], "caution": "Some of these results are doubtful; see the notes after them.", "values": {"formation_energy_eV_per_atom": -1.379, "energy_above_hull_meV_per_atom": 62, "cohesive_energy_eV_per_atom": 4.76, "band_gap_eV": 0.0, "states_at_fermi_level_per_eV_per_atom": 0.17, "unenhanced_sommerfeld_coefficient_mJ_per_K2_per_mol_of_atoms": 0.4, "density_g_per_cm3": 6.94, "volume_Å3_per_atom": 12.65, "magnetic_order": "antiferromagnetic", "kind_of_order_is_decided_in_this_method": true, "net_moment_μB_per_formula_unit": 0.0, "formation_energy_with_spin_orbit_eV_per_atom": -1.391, "band_gap_with_spin_orbit_eV": 0.0, "states_at_fermi_level_with_spin_orbit_per_eV_per_atom": 0.28, "dimensions_of_bonding": 3, "is_polar": false, "nearest_neighbours_Å": {"Cu–O": 1.86, "Ir–O": 1.91, "Sr–O": 2.5}, "neighbours": {"Sr": "9 O at 2.50 to 2.99 Å", "Cu": "4 O (2 at 1.86 and 2 at 1.95 Å) [CuO₄, with angles of 99, 102, 103 and 128°]", "Ir": "6 O (2 at 1.91 and 4 at 1.93 Å) [IrO₆ octahedron, angles 84 to 96°]", "O1": "2 Ir at 1.93 Å (138° apart) and 1 Sr at 2.50 Å", "O2": "1 Cu at 1.86 Å, 1 Ir at 1.91 Å (Cu–O–Ir 135°) and 2 Sr at 2.50 and 2.75 Å", "O3": "1 Ir at 1.93 Å, 1 Cu at 1.95 Å (Ir–O–Cu 132°) and 2 Sr at 2.52 and 2.99 Å"}, "shortest_distances_of_other_pairs_Å": {"Sr–Cu": 3.22, "Sr–Ir": 3.44, "Cu–Ir": 3.48, "Ir–Ir": 3.6}, "lowest_mixture_of_other_formulas": [{"formula": "Sr4Ir6O19", "space_group": "I23", "share_of_atoms": 0.494, "formation_energy_eV_per_atom": -1.56, "structure_is_from": "Alexandria"}, {"formula": "SrCu2O4", "space_group": "I4_1/a", "share_of_atoms": 0.398, "formation_energy_eV_per_atom": -1.467, "structure_is_by_analogy": true}, {"formula": "CuIr2O6", "space_group": "P4_2/mnm", "share_of_atoms": 0.102, "formation_energy_eV_per_atom": -0.84, "structure_is_by_analogy": true}, {"formula": "O2", "space_group": "C2/m", "share_of_atoms": 0.006, "formation_energy_eV_per_atom": -0.028, "structure_is_from": "the Materials Project"}], "energy_above_that_mixture_meV_per_atom": 62}, "structure": {"cell": {"a": 6.293, "b": 9.405, "c": 7.209, "beta": 108.37}, "sites": [["Sr", "4e", 0, 0.3402, 0.25], ["Cu", "4e", 0, 0.6829, 0.25], ["Ir", "4a", 0, 0, 0], ["O", "4e", 0, 0.0743, 0.25], ["O", "8f", 0.0873, 0.1882, 0.5919], ["O", "8f", 0.19, 0.4459, 0.9436]], "relaxed_in": "r²SCAN", "before_relaxation": {"source": "a calculated one from the Alexandria database", "space_group": "C2/c", "cell": {"a": 6.737, "b": 9.512, "c": 7.31, "beta": 113.06}, "sites": [["Sr", "4e", 0, 0.336, 0.25], ["Cu", "4e", 0, 0.6904, 0.25], ["Ir", "4a", 0, 0, 0], ["O", "4e", 0, 0.0732, 0.25], ["O", "8f", 0.0972, 0.1898, 0.5965], ["O", "8f", 0.2039, 0.4443, 0.9229]]}}, "notes_on_the_results": {"notes": ["DFT reaches this structure both by itself and after a learned potential has taken the relaxation's first steps. No distortion of lower symmetry was looked for, except any that an order of spins or orbitals brings, so the crystal may be unstable against one.", "The states at the Fermi level are averaged over about 0.1 eV. Its bands overlap so little that this average may be what gives it most of them, so they and the Sommerfeld coefficient are only rough.", "Through its 9 O, Sr shares edges with 4 Sr, 3 Cu and 4 Ir, and corners with 2 Cu and 2 Ir. Through its 4 O, Cu shares edges with 3 Sr, and corners with 2 Sr and 4 Ir. Through its 6 O, Ir shares edges with 4 Sr, and corners with 2 Sr, 4 Cu and 2 Ir (Ir–O–Ir 138°).", "It has no gap, as the valence and conduction bands overlap, by at least 0.13 eV.", "With spin–orbit coupling it has no gap, as the valence and conduction bands overlap by at least 0.03 eV. Without it there is none, as they overlap by at least 0.13 eV. The two overlaps come from different k-points, so a change in them needn't all be the coupling's."]}, "run_times": {"relaxation_and_ground_state": ["The learned potential PET-MAD, first guess at the structure, which DFT may not use (16 atoms): 16 s on 4 vCPUs (AMD EPYC).", "Our DFT code, r²SCAN single point, 3 runs (16 atoms): from 18 s (144 k-points, light settings) to 26 s (45 k-points, spin-polarised) on 4 vCPUs (AMD EPYC), summing to 64 s.", "Our DFT code, r²SCAN single point, 18 runs (spin-polarised): from 11 s (16 atoms, 144 k-points, light settings) to 48 s (32 atoms, 224 k-points) on 16 vCPUs (AMD EPYC), summing to 7.2 min.", "Our DFT code, r²SCAN relaxation, 6 runs (spin-polarised): from 12 s (16 atoms, 84 k-points, 2 steps) to 56 s (32 atoms, 100 k-points, 5 steps) on 16 vCPUs (AMD EPYC), summing to 3.8 min.", "Our DFT code, r²SCAN single point, 2 runs (spin-polarised, light settings): 62 s (32 atoms, 72 k-points) and 1.8 min (16 atoms, 144 k-points) on 16 vCPUs (AMD EPYC).", "Our DFT code, r²SCAN single point with band energies, 3 runs (32 atoms, 224 k-points, spin-polarised): from 52 s (bands at 37 k-points) to 2.3 min (bands at 197 k-points) on 16 vCPUs (AMD EPYC), summing to 4.0 min.", "Our DFT code, r²SCAN single point with density of states (32 atoms, 48 k-points, 384-point k-mesh for the density of states, spin-polarised): 51 s on 16 vCPUs (AMD EPYC).", "Our DFT code, r²SCAN+SOC single point with density of states (32 atoms, 48 k-points, 384-point k-mesh for the density of states): 24 min on 16 vCPUs (AMD EPYC).", "Our DFT code, r²SCAN+SOC single point with band energies (32 atoms, 48 k-points, bands at 15 k-points): 12 min on 16 vCPUs (AMD EPYC).", "Together these used 15 vCPU-hours."]}}